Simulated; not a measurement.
{"material": "amorphous SiO₂/largely crystalline HfO₂ with an oxide layer of 50% Al and 50% In", "family": "dipole layers between amorphous silica and largely crystalline hafnia", "design": {"dopant": "Al", "codopant": "In", "share": 50}, "added_cations_1e14_per_cm2": {"Al": 3.63, "In": 3.63}, "method": "Learned potentials made this structure. NEP89 quenched the two films, and PET-MAD relaxed them, and then, with every mass set to 25 u, melted the middle of the stack at 5000 K, held it at 3200 K for 4.5 ps, cooled it to 1400 K in 9 ps and then to 100 K, and relaxed it. r²SCAN at 500 eV (PAW, Γ point, dipole correction) then relaxed it for up to 12 steps, towards 0.12 eV/Å. Atoms tagged 0 stayed where the potentials put them, and those tagged 2 moved as one body. The undoped stacks' and crystalline oxides' values were calculated beforehand in the DFT code, with the same PAW files. A threshold shift is the vacuum step of a blank, which is the same stack with a layer of HfO₂, less this stack's.", "check_against_measurements": "This method missed its check: for six elements, differences between mean shifts were 0.32 V off, where 0.25 was allowed and predicting no change gives 0.44. That supports a large change's direction, and not its size. The other quantities are unchecked. Measured with Al alone, in other stacks: +40 mV for each 10¹⁴/cm² (Suarez-Segovia et al., IEEE Electron Device Letters), and +0.12 V for 0.56 nm of its oxide (Zheng et al., IEEE Transactions on Electron Devices, 2022). No measured shift was compared for In.", "limits": "There is no silicon channel, gate metal or fixed charge, and the layer was put at the interface by hand. The potentials have no explicit long-range electrostatics. PET-MAD's energies favour large dipoles more than r²SCAN's do, so it probably exaggerates differences between layers. The slab's free faces can set its gap. The melt's height is fixed by an assumed volume for each oxide, which the added thickness mostly repeats.", "note": "This is one small glass. Its step scatters from glass to glass by 0.6 to 1.2 V, depending on the layer, so only the mean of many is a prediction. A state's shares are as the DFT code divides it among the atoms, and another division would give other shares.", "zero_of_the_shifts": "The blank only adds HfO₂ to HfO₂, which should shift nothing, yet its vacuum step lies 0.26 ± 0.05 V from that of the stack with no layer, for an unknown cause. So the zero of these shifts is unsure by about that much, and those from the blank were mostly more negative than the measured ones.", "threshold_shift_of_all_cells_V": {"mean": 0.037, "standard_error": 0.075, "cells": 128, "mean_from_the_stack_with_no_layer": 0.302}, "r2SCAN": {"vacuum_step_hafnia_less_silica_eV": -2.196, "slab_gap_eV": 3.233, "highest_filled_state_shares": {"Si": 0.01, "O": 0.94, "Hf": 0.03, "In": 0.0, "Al": 0.02}, "lowest_empty_state_shares": {"Si": 0.03, "O": 0.52, "Hf": 0.09, "In": 0.35, "Al": 0.0}, "threshold_shift_V": 0.364, "largest_force_left_eV_per_angstrom": 0.118, "dopants": {"Al": {"effective_coordination_number": 3.84, "oxygen_bond_angstrom": 1.751, "share_of_its_oxygens_on_Si": 0.73, "share_of_its_oxygens_on_Hf": 0.33}, "In": {"effective_coordination_number": 4.51, "oxygen_bond_angstrom": 2.103, "share_of_its_oxygens_on_Si": 0.68, "share_of_its_oxygens_on_Hf": 0.53}}, "Si_O_Si_bridges": 37, "oxygens_on_one_Si": 22, "O_O_bonds": 0}, "structure_from_the_learned_potentials": {"cell_angstrom": [10.5, 10.5, 29.0], "elements": "Si O O O O Si O Si O O O O O O O O Si O O O O Si Si O Si Si Si Si O O O O O O O O O Si O O O Si Si O O O Si O Si Si Si Si O O Si O O O O O O O Si Si O O Si Si O Si O O Hf O O O Hf O O Hf O Hf Hf Hf O O O Hf Hf Hf O O O O O O O O O O O Hf O Hf Hf O O O Hf Hf O Hf O Hf O O O O O Hf Hf O O O O O Hf O O O O Hf Hf O Hf O O O O O O O Hf Hf In O Al O O O O O In O O O Al O In Al Al O In O", "tags": "11111001100110100000000001110111011111111100100110011011011010110000000121211111112121121212121212212222112111111121222221222111221221112222122211111111111111111111", "positions_angstrom": [[1.481, 9.507, 11.541], [5.531, 3.03, 9.945], [8.2, 9.75, 13.041], [1.36, 7.886, 11.383], [4.038, 0.347, 10.249], [8.188, 0.898, 6.914], [1.486, 5.811, 5.265], [3.088, 9.861, 14.067], [6.814, 6.81, 12.898], [5.612, 6.841, 7.261], [10.018, 4.666, 8.524], [8.153, 3.379, 9.761], [8.451, 3.281, 16.072], [2.063, 1.444, 7.885], [8.752, 9.02, 10.466], [3.98, 1.221, 5.936], [5.26, 0.381, 6.507], [0.76, 6.857, 7.58], [5.217, 0.581, 8.107], [10.128, 4.132, 6.018], [8.543, 2.496, 7.24], [6.962, 6.324, 8.06], [1.515, 7.2, 6.174], [6.756, 0.891, 6.102], [4.861, 9.972, 9.216], [0.8, 6.383, 11.291], [9.33, 2.48, 10.452], [5.33, 1.295, 13.689], [9.312, 0.175, 5.939], [1.059, 3.024, 13.623], [6.812, 4.385, 11.818], [1.126, 2.501, 16.285], [3.102, 7.544, 6.388], [0.244, 10.092, 12.43], [3.083, 8.492, 14.9], [2.798, 9.685, 12.47], [6.259, 9.42, 9.867], [8.331, 4.596, 15.138], [1.456, 10.296, 10.122], [10.355, 1.732, 9.398], [6.558, 5.481, 9.406], [2.112, 5.183, 16.464], [1.259, 4.335, 5.978], [4.125, 8.691, 8.522], [1.409, 5.75, 9.92], [7.865, 5.227, 7.194], [2.407, 1.551, 6.254], [4.623, 5.219, 13.093], [6.242, 5.322, 13.019], [0.943, 5.465, 8.401], [9.067, 4.085, 7.273], [7.753, 9.161, 9.235], [4.615, 10.47, 14.2], [0.387, 9.993, 7.804], [9.728, 9.887, 13.666], [9.728, 6.318, 11.549], [1.448, 0.438, 5.558], [8.564, 1.431, 11.376], [1.304, 5.239, 12.502], [7.754, 7.709, 8.493], [10.151, 3.47, 11.459], [8.077, 10.421, 8.259], [6.728, 4.052, 10.207], [0.074, 4.098, 12.867], [0.643, 8.482, 5.621], [5.111, 9.277, 6.182], [0.287, 9.986, 6.181], [4.492, 8.036, 7.066], [2.027, 2.975, 5.521], [0.948, 0.635, 8.805], [1.867, 4.512, 7.481], [8.462, 5.965, 16.082], [8.478, 9.735, 22.197], [6.932, 1.377, 14.043], [4.597, 9.728, 23.683], [5.948, 10.033, 19.29], [9.97, 0.983, 19.593], [8.481, 1.05, 18.104], [8.7, 2.631, 20.095], [2.15, 9.827, 18.444], [8.714, 6.335, 20.025], [4.781, 8.108, 19.5], [0.643, 0.973, 23.294], [1.985, 2.536, 17.992], [7.363, 0.986, 21.914], [0.881, 6.377, 19.762], [9.8, 0.752, 14.618], [5.895, 0.981, 23.307], [7.88, 6.164, 18.124], [3.235, 6.219, 22.203], [3.5, 9.721, 20.109], [1.788, 9.721, 23.721], [6.392, 4.8, 18.292], [4.597, 6.222, 23.684], [4.071, 6.242, 19.894], [1.79, 6.218, 23.721], [0.74, 2.728, 19.639], [7.043, 6.234, 23.735], [1.792, 2.719, 23.72], [9.957, 8.464, 14.352], [4.647, 4.478, 21.719], [0.646, 7.971, 23.298], [4.644, 0.976, 21.722], [0.644, 4.471, 23.297], [3.098, 3.964, 13.234], [9.037, 4.476, 18.295], [4.6, 2.73, 23.676], [5.7, 1.184, 12.079], [7.586, 2.955, 18.342], [10.216, 7.925, 19.712], [6.008, 2.64, 19.633], [4.706, 1.082, 19.622], [1.449, 4.558, 17.882], [10.498, 4.603, 19.624], [9.89, 0.985, 21.71], [3.446, 2.761, 20.122], [9.895, 7.98, 21.714], [4.648, 7.97, 21.725], [9.848, 9.734, 23.668], [5.894, 4.481, 23.309], [8.481, 6.234, 22.203], [3.385, 0.95, 18.103], [7.366, 7.982, 21.917], [7.043, 2.732, 23.729], [7.04, 9.732, 23.726], [8.755, 9.693, 19.999], [4.697, 4.327, 19.49], [7.489, 9.79, 16.361], [2.117, 0.971, 21.906], [9.849, 6.229, 23.676], [0.924, 5.882, 15.64], [8.479, 2.735, 22.198], [3.233, 9.722, 22.204], [0.807, 9.584, 19.912], [7.583, 9.498, 18.236], [0.796, 0.76, 18.084], [9.892, 4.483, 21.713], [2.121, 7.969, 21.913], [7.365, 4.488, 21.918], [2.117, 4.47, 21.908], [6.272, 2.191, 16.903], [9.851, 2.731, 23.67], [5.896, 7.978, 23.312], [3.233, 2.722, 22.199], [7.974, 1.196, 15.827], [2.988, 4.245, 15.369], [4.548, 1.9, 10.819], [1.344, 8.429, 17.176], [3.376, 2.77, 11.776], [4.541, 2.615, 14.181], [9.371, 4.556, 13.868], [2.062, 0.434, 14.664], [4.946, 3.53, 16.032], [9.134, 7.923, 17.898], [6.536, 7.652, 18.558], [3.27, 6.231, 16.867], [7.448, 0.729, 12.397], [3.818, 8.63, 17.836], [10.236, 7.462, 16.057], [2.951, 7.862, 16.483], [0.891, 1.672, 14.817], [6.768, 4.65, 14.51], [8.326, 7.744, 11.982], [3.886, 3.621, 17.808]]}, "structure_after_r2SCAN": {"cell_angstrom": [10.5, 10.5, 29.0], "elements": "Si O O O O Si O Si O O O O O O O O Si O O O O Si Si O Si Si Si Si O O O O O O O O O Si O O O Si Si O O O Si O Si Si Si Si O O Si O O O O O O O Si Si O O Si Si O Si O O Hf O O O Hf O O Hf O Hf Hf Hf O O O Hf Hf Hf O O O O O O O O O O O Hf O Hf Hf O O O Hf Hf O Hf O Hf O O O O O Hf Hf O O O O O Hf O O O O Hf Hf O Hf O O O O O O O Hf Hf In O Al O O O O O In O O O Al O In Al Al O In O", "tags": "11111001100110100000000001110111011111111100100110011011011010110000000121211111112121121212121212212222112111111121222221222111221221112222122211111111111111111111", "positions_angstrom": [[1.635, 9.55, 11.502], [5.591, 3.057, 9.922], [8.367, 9.764, 13.033], [1.584, 7.924, 11.362], [4.078, 0.36, 10.265], [8.188, 0.898, 6.914], [1.486, 5.811, 5.265], [3.252, 9.969, 14.023], [6.978, 6.851, 12.906], [5.612, 6.841, 7.261], [10.018, 4.666, 8.524], [8.201, 3.382, 9.785], [8.655, 3.377, 15.987], [2.063, 1.444, 7.885], [8.758, 9.09, 10.451], [3.98, 1.221, 5.936], [5.26, 0.381, 6.507], [0.76, 6.857, 7.58], [5.217, 0.581, 8.107], [10.128, 4.132, 6.018], [8.543, 2.496, 7.24], [6.962, 6.324, 8.06], [1.515, 7.2, 6.174], [6.756, 0.891, 6.102], [4.861, 9.972, 9.216], [0.963, 6.447, 11.266], [9.432, 2.542, 10.445], [5.526, 1.34, 13.618], [9.312, 0.175, 5.939], [1.22, 3.074, 13.533], [6.887, 4.406, 11.822], [1.18, 2.645, 16.203], [3.102, 7.544, 6.388], [0.387, 10.136, 12.36], [3.221, 8.6, 14.851], [2.933, 9.785, 12.444], [6.257, 9.408, 9.856], [8.563, 4.693, 15.054], [1.538, 10.306, 10.079], [10.382, 1.747, 9.373], [6.594, 5.496, 9.422], [2.486, 5.26, 16.317], [1.259, 4.335, 5.978], [4.125, 8.691, 8.522], [1.483, 5.771, 9.887], [7.865, 5.227, 7.194], [2.407, 1.551, 6.254], [4.754, 5.308, 13.112], [6.365, 5.385, 13.006], [0.943, 5.465, 8.401], [9.067, 4.085, 7.273], [7.746, 9.163, 9.221], [4.79, 10.534, 14.144], [0.387, 9.993, 7.804], [9.906, 9.944, 13.611], [9.898, 6.426, 11.552], [1.448, 0.438, 5.558], [8.774, 1.518, 11.468], [1.48, 5.295, 12.448], [7.754, 7.709, 8.493], [10.32, 3.57, 11.352], [8.077, 10.421, 8.259], [6.783, 4.072, 10.211], [0.255, 4.155, 12.771], [0.643, 8.482, 5.621], [5.111, 9.277, 6.182], [0.287, 9.986, 6.181], [4.492, 8.036, 7.066], [2.027, 2.975, 5.521], [0.948, 0.635, 8.805], [1.867, 4.512, 7.481], [8.782, 6.063, 15.944], [9.038, 9.865, 22.018], [7.121, 1.394, 13.982], [5.157, 9.858, 23.504], [6.427, 10.155, 19.126], [10.478, 1.079, 19.41], [8.942, 1.146, 17.962], [9.261, 2.784, 19.911], [2.649, 9.937, 18.318], [9.245, 6.454, 19.864], [5.273, 8.242, 19.349], [1.203, 1.104, 23.115], [2.382, 2.623, 17.708], [7.923, 1.116, 21.735], [1.385, 6.439, 19.647], [9.995, 0.821, 14.533], [6.455, 1.111, 23.129], [8.341, 6.262, 17.997], [3.795, 6.349, 22.024], [4.016, 9.879, 19.93], [2.348, 9.851, 23.542], [6.855, 4.907, 18.132], [5.157, 6.353, 23.506], [4.552, 6.375, 19.744], [2.35, 6.349, 23.543], [1.269, 2.798, 19.422], [7.603, 6.365, 23.556], [2.352, 2.85, 23.542], [10.208, 8.533, 14.283], [5.207, 4.609, 21.541], [1.206, 8.102, 23.12], [5.204, 1.106, 21.543], [1.204, 4.602, 23.118], [3.273, 3.994, 13.224], [9.512, 4.595, 18.117], [5.16, 2.861, 23.498], [5.879, 1.181, 12.008], [8.062, 3.06, 18.206], [10.78, 8.015, 19.515], [6.525, 2.796, 19.54], [5.212, 1.25, 19.389], [1.887, 4.665, 17.747], [10.982, 4.672, 19.449], [10.45, 1.116, 21.531], [3.974, 2.876, 19.964], [10.455, 8.11, 21.536], [5.208, 8.101, 21.546], [10.408, 9.865, 23.489], [6.454, 4.611, 23.131], [9.041, 6.365, 22.024], [3.83, 1.077, 17.907], [7.926, 8.113, 21.738], [7.603, 2.863, 23.551], [7.6, 9.863, 23.548], [9.286, 9.805, 19.833], [5.176, 4.454, 19.327], [7.906, 9.809, 16.25], [2.677, 1.102, 21.727], [10.409, 6.36, 23.497], [1.308, 5.98, 15.498], [9.039, 2.866, 22.02], [3.793, 9.852, 22.025], [1.329, 9.711, 19.794], [8.064, 9.577, 18.124], [1.262, 0.802, 17.883], [10.452, 4.613, 21.535], [2.681, 8.1, 21.734], [7.925, 4.618, 21.74], [2.677, 4.601, 21.729], [6.602, 2.178, 16.916], [10.411, 2.861, 23.491], [6.456, 8.109, 23.133], [3.793, 2.853, 22.02], [8.202, 1.252, 15.745], [3.227, 4.144, 15.34], [4.661, 1.895, 10.796], [1.745, 8.407, 17.228], [3.544, 2.759, 11.812], [4.818, 2.693, 14.115], [9.543, 4.607, 13.76], [2.279, 0.578, 14.652], [5.404, 3.619, 15.91], [9.591, 8.006, 17.755], [7.019, 7.75, 18.48], [3.712, 6.266, 16.617], [7.614, 0.72, 12.345], [4.272, 8.69, 17.68], [10.652, 7.559, 15.943], [3.325, 7.908, 16.407], [1.045, 1.764, 14.753], [6.947, 4.721, 14.507], [8.462, 7.798, 11.968], [4.349, 3.725, 17.668]]}, "run_times": ["melt and quench of 2 cells with the learned potential PET-MAD, 64 runs (164 atoms): 1,983 to 5,738 s each on 4 vCPUs (AMD EPYC, Intel Xeon).", "r²SCAN relaxation, 128 runs (164 atoms): 97 to 1,461 s each on 16 vCPUs (AMD EPYC, Intel Xeon).", "HSE06 single point, 4 runs (164 atoms): 412 to 609 s each on 16 vCPUs (AMD EPYC)."]}